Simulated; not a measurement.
{"formula": "Ba2ThIrO6", "space_group": "Fm-3m", "property": "optical response and colour of a metal", "method": {"name": "r²SCAN", "program": "dft", "known_error": "In our tests on 21 metals, its reflectance near 633 nm missed the measured one by 4 percentage points in the median, but by 19 to 28 in copper, TiN and AuAl₂, and in an earlier test by 38 in VN."}, "notes": ["The spectrum is that of independent particles, without local fields or spin–orbit coupling. The free electrons' damping isn't calculated, but taken as 0.1 eV. The transitions between bands are smeared by 0.1 eV, and their lifetimes, which would smooth peaks and dips, are left out.", "A reflectance is a flat surface's at normal incidence, and the colour is that of its mirror reflection in daylight. They and ε are means over polarisations. The film is free-standing and has that mean ε, and the sunlight is AM1.5G. The sphere is far smaller than the wavelength, and a value for a range is a mean over photon energy.", "These are the figures of the magnetic order that is given, and can change much with that order. The plasma energy and colour can be far off if the moments are false.", "The lowest plasmon is taken as the first energy at which ε₁ rises through zero with an ε₂ under 2, or under 5 if that zero is sharp. The strongest peak of energy loss can lie far higher.", "The remaining notes are on the crystal's structure and ground state.", "Without a U, r²SCAN can turn an insulating oxide or halide with moments into a metal.", "The magnetic orders were compared without spin–orbit coupling, which is strong on Ir, and can change which is lowest.", "r²SCAN can give a metal moments that are too large, or that the real one lacks, and can choose the wrong order."], "caution": "The crystal's structure or ground state is in some doubt; see the notes after the results.", "values": {"unscreened_plasma_energy_of_free_electrons_eV": 1.86, "lowest_plasmon_eV": 0.85, "interband_onset_eV": null, "width_of_clear_window_above_plasmon_eV": 1.89, "reflectance_percent": {"450 nm": 17, "550 nm": 16, "633 nm": 14, "650 nm": 13}, "permittivity_at_633_nm": {"ε1": 4.7, "ε2": 0.05}, "interband_ε2": {"0.5 eV": 0.17, "0.75 eV": 0.03, "1 eV": 0.0, "1.25 eV": 0.0, "1.5 eV": 0.0, "2 eV": 0.01, "3 eV": 1.0, "5 eV": 1.8}, "colour_CIELAB": {"L*": 46, "a*": -3, "b*": -2, "C*": 3}, "sunlight_absorbed_by_an_opaque_piece_percent": 83, "daylight_through_a_10_nm_film_percent": 91, "absorption_of_a_small_sphere_in_water_um2_per_um3": {"400 to 700 nm": 2.3, "700 to 1350 nm": 0.66}, "mean_interband_ε2_from_800_to_2500_nm": 0.02}, "structure": {"cell": {"a": 8.541}, "sites": [["Ba", "8c", 0.25, 0.25, 0.25], ["Th", "4a", 0, 0, 0], ["Ir", "4b", 0.5, 0.5, 0.5], ["O", "24e", 0.2654, 0, 0]], "relaxed_in": "r²SCAN", "starting_structure": "a calculated one from the Alexandria database"}, "ground_state": {"method": "r²SCAN", "program": "dft", "energy_above_hull_meV_per_atom": 23, "magnetic_order": "ferromagnetic"}, "notes_on_the_results": {"notes": ["With the transitions between bands, the lowest plasmon lies at 0.85 eV, where the mean ε₁ rises through zero and ε₂, with the free electrons' part, is 0.56.", "Up to 8 eV, the mean ε₂ of the transitions between bands has local peaks of 1.3 at 2.9 eV, 0.96 at 4.0 eV, 8.5 at 5.6 eV and 8.9 at 7.5 eV. It is already over 1 at 0.3 eV, the lowest energy that is looked at, so no onset is given. But it falls under 1 higher up. Counting only energies below 5 eV, it stays there longest from 0.32 eV, and that stretch ends at 2.75 eV. It stays under 1 from the plasmon up to 2.75 eV, which is a clear window of 1.89 eV.", "Between 0.5 and 5 eV, a small sphere of it in water absorbs with its most prominent peak at 0.66 eV, where its cross-section for each volume is 57 μm² per μm³ and ε is −3.4 + 1.2i. The sphere's plasmon needs ε₁ near −3.5 and a small ε₂.", "The remaining notes are on the crystal's structure and ground state.", "The Ir ions lie on a symmetry axis and, by a rough count from the net moment, may have their d level partly filled. Uniform strains that split it led to no clearly lower state, but no run started from a Jahn–Teller distortion that alternates from ion to ion. So r²SCAN could have missed a gap that needs such a distortion, or an order of the orbitals or charges.", "Spin–orbit coupling takes the ground state's density of states at the Fermi level from 0.41 to 0.27 per eV per atom.", "Spin–orbit coupling takes the ground state's largest spin moment from 0.48 to 0.30 μB."]}, "run_times": {"this_property": ["r²SCAN single point with independent-particle optics (10 atoms, 8×8×8 k-mesh, 118 bands, k·p interpolation between the k-points, spin-polarised): 61 s on 4 vCPUs (Intel Xeon)."]}}